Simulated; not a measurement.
{"film": "amorphous In–Ga–Zn oxide (In:Ga:Zn = 2:1:1)", "defect": "one or two trapped holes", "series": "Trapped holes in amorphous In–Ga–Zn oxide (In:Ga:Zn = 2:1:1), from site to site", "method": "Plane-wave PAW DFT in our DFT code, at the one k-point (¼, ¼, ¼) and at the film's own fixed lattice. r²SCAN found the structures, with the middle of a smooth cutoff at 330 eV in the searches and then at 540 eV. HSE06, DD-PBE0 and HISS are single points at those structures, at 510 eV. DD-PBE0 has 1/ε∞ = 0.267 of exact exchange, by the film's calculated ε∞, and HISS is a double range-separated hybrid. An even number of electrons was relaxed without spin, and then tested for a lower magnetic state in r²SCAN, but not in the hybrids. \"HSE06, relaxed\" is no single point, but has each structure converged again in HSE06. At each charge DFT relaxed starting structures about the site. Where a first round of those gave a form of the wanted sort, with an even number of electrons, a learned potential proposed more. The lowest form of that sort was taken, which needn't be the lowest in the cell. Where hops were searched, it then settled, step by step, into any lower minimum that it reaches with its charge kept, either over less than 0.2 eV or, if that minimum is no hop away, by a way no higher than its lowest hop. The film wasn't annealed about it. No atom comes or goes, and charge 0 is the perfect film. At +2 two O are bonded, as a peroxide. The first starts lay within about 3.5 Å of the chosen O, and were followed wherever they relaxed to. At +1 one hole is trapped, within 4.2 Å of the chosen O, and may lie on other atoms. A single hole counts as trapped if two atoms have at least 0.45 of its spin in r²SCAN, by Hirshfeld's moments. r²SCAN tends to spread a hole, and to distort the film too little about it. It may find none where a hybrid would, and the hybrids' single points may bind one too weakly. That, or a missed form, would make the correlation energy U too low. So a hole was also relaxed in HSE06 directly, with the metals pushed back from one O near the defect, and the spin set there. It began from r²SCAN's lowest minimum, or from the form with no hole, and r²SCAN's starts may include its result. In \"HSE06, relaxed\", levels and comparisons between sites take the lower of the two forms, unless that hole went over 4.2 Å away. Where it's over 0.1 eV the lower, those comparisons leave out the other methods' values that involve this charge, as a film's means always do. They leave out those values in every method where HSE06's hole didn't stay at the defect, and r²SCAN's lies over 0.2 eV above one that spread or went elsewhere. A formation energy has the Fermi level at the same method's conduction edge and has Kumagai and Oba's correction for a charge's images. A level (q/q′) is the Fermi level at which those charges' lowest forms tie. Unless they say otherwise, levels are counted from the same method's conduction edge in the perfect cell, with its atoms at rest, so a positive one is in the band. The valence edge is that cell's highest filled level, and a level under it means that the holes would rather be in the band. Two charges' forms may lie at different places, and what is calculated from both then includes the energy of that move. The edges are from a 2×2×2 mesh through Γ. Electrons that spread over more than a quarter of the atoms are the band's, and give no value. Atoms' charges and spins, lengths and harmonic wavenumbers are r²SCAN's, the last with all but the defect's own atoms held. A free energy adds the ideal gases, those atoms' modes and an O₂'s spin states, less the chosen O's three modes for each O of the film that those atoms include or replace, and no other change in the film's vibrations or edges. To see whether the glass itself had relaxed, each of r²SCAN's forms was undone and relaxed, which can miss a gain. A form one hop away wasn't, and may include one. It's the end of a hop that was recorded, and others may end lower. In, Ga and Zn count as bonded to O, F or N within 2.65, 2.35 and 2.5 Å, and to Cl within 0.35 more. Two anions are bonded within 2.1 Å, or 2.3 with Cl. A metal's count of O leaves out an added O₂. Its bond to O is broken or made if it passes that length by 0.15 Å on both sides. Coordinates are in Å from the middle of the defect's anions, or from the O that has most of a lone hole, as are a form's distances to the chosen site and to other forms. The film's change leaves out any atom that is added or taken out, with its bonds.", "film's_making": "The film is modelled by 8 cubic, periodic and stoichiometric cells of 171 atoms, with no surface and no hydrogen of their own. A learned potential cooled each from a melt, at 10 K/ps from 1,900 to 700 K, at no pressure. r²SCAN relaxed the cells to zero pressure, though a cube keeps a shear stress of about 1 GPa, and aged them: it put a vacancy (neutral, and +2) or a proton at each O, or a hydride beside each metal atom, relaxed, undid that and relaxed again, and kept any form that was over 0.04 eV lower with no O–O or metal–metal bond. A wider search can still find lower ones. A sputtered or ALD film isn't made so, and its structure may differ.", "known_errors": "At 30 sites of ten such defects in three compositions, r²SCAN's search was repeated with up to twice the starts and other random shakes. Of their 55 forms, 51 kept their energy within 0.05 eV. The other four differed by 0.3 to 0.5 eV (20 to 35% of r²SCAN's mean gap), two each way, so a search can miss a lower form. In cells four times as large, relaxed again in r²SCAN at the lower cutoff and with no new search, 55 formation energies moved by 0.13 eV, and 39 levels by 0.12 (root mean squares; both about 9% of that gap). Those of charged added O, of two holes and of two trapped electrons moved by up to 0.5. One lone hole spread further there. At the same structures, 16 r²SCAN levels differed in VASP by 0.04 eV, and 47 formation energies by 0.08 (root mean squares; 3 and 6% of that gap). From each method's conduction edge, 27 two-electron levels of added O, and of N, F or Cl in an O's place, lay on average 0.60 eV higher in r²SCAN than in the RPA with G₀W₀'s edge, and 0.42 higher in HSE06 (20 and 14% of G₀W₀'s gap). DD-PBE0's and HISS's differed from the RPA's by 2 and 4% of it (root mean squares).", "lab_check": "No energy or level of this defect in an amorphous film was compared with a measurement, so those and their trends with composition are unchecked. We found no sound measured energy of a peroxide of In, Ga or Zn. In crystals, the enthalpies of making Li₂O₂, SrO₂ and BaO₂ from their metals' oxides and O₂ were compared with measured ones, at 298 K and with r²SCAN's harmonic modes. HSE06's were too high by 0.29 eV for each added O (a root mean square; 49% of their size), which misses our bar of 0.2 eV, DD-PBE0's by 49%, HISS's by 41% and r²SCAN's by 27%. HSE06's changes between metals were off by 17% of the measured changes, within our bar of 50%. In crystalline β-Ga₂O₃ a spin resonance is put down to a hole that traps itself on one O, though that is disputed. r²SCAN's search found none there, which is a miss. HSE06's direct relaxation was added after that, and so doesn't count, but traps one, with its level 0.14 eV (3% of the gap) over the valence edge. HSE06's gap of amorphous InGaZnO₄ is 21% under measured ones, and DD-PBE0's and HISS's are 8 to 9% over.", "cell": {"atoms": "In36 Ga18 Zn18 O99", "side_Å": 13.07, "film's_density_g/cm³": 6.1}, "site": "cell 1, site 128, an O that was chosen for having the largest share of its cell's highest filled level in r²SCAN", "that_O_in_the_perfect_film": {"its_metals_(and_how_many_O_each_has)": "Ga at 1.94 Å (5 O), Zn at 1.95 Å (4 O), In at 2.06 Å (5 O)", "Bader_charge_e": -1.28, "electron's_potential_energy_over_the_mean_at_O_eV": 0.55, "atoms_within_3.5_Å_of_it_xyz": "O 0.00 0.00 0.00; Ga -0.64 -0.20 1.82; Zn -0.49 0.22 -1.87; In 1.51 1.39 -0.11; Ga 1.04 -2.30 0.57; O 0.93 -1.26 2.12; O 1.90 -1.69 -0.97; O -2.37 -0.84 1.15; O -0.37 1.55 2.33; O 0.84 1.55 -2.33; O 0.23 3.08 -0.14; O -2.42 0.39 -1.93; O -0.59 -3.06 0.23; O 2.54 1.30 1.79; In -3.37 0.48 -0.04; O -0.37 -1.28 -3.18"}, "cell's_gap_eV": {"r²SCAN": 1.39, "HSE06": 2.46, "DD-PBE0": 3.31, "HISS": 3.38, "HSE06, relaxed": 2.52}, "calculated_static_permittivity_in_the_correction": 13.8, "charges": [{"charge": "+2", "starting_structures": "51, of which 4 shared their charge with a band, or had no bond to hold it", "it_is": "a peroxide ion", "bonds": ["O–O at 1.479 Å"], "its_anions": [{"atom": "O", "its_metals_(and_how_many_O_each_has)": "Ga at 1.98 Å (4 O), In at 2.23 Å (5 O)", "Bader_charge_e": -0.73}, {"atom": "O", "its_metals_(and_how_many_O_each_has)": "Zn at 2.10 Å (4 O), In at 2.14 Å (6 O)", "Bader_charge_e": -0.67}], "from_the_chosen_site_Å": 1.4, "film's_change": {"furthest_move": "O by 0.75 Å", "move_over_0.5_Å": "3 O", "bonds_broken": "1 Ga–O", "bonds_made": "1 In–O"}, "atoms_within_3.5_Å_xyz": "O 0.45 -0.58 -0.11; O -0.45 0.58 0.11; Ga -0.03 -1.73 1.43; Zn -1.42 1.31 -1.59; In 0.55 2.40 0.60; In 0.16 -1.64 -2.05; O -0.10 -0.42 2.75; O -1.64 -2.32 0.90; O -1.37 -0.38 -2.63; Ga -1.62 0.63 2.54; O -0.07 2.56 -1.83; O 1.60 -2.57 1.27; O -1.03 2.33 2.29; In 2.86 -1.95 -0.39", "its_own_atoms'_wavenumbers_cm⁻¹": [874, 451, 419, 361, 310, 200], "formation_energy_eV": {"r²SCAN": 2.37, "HSE06": 2.75, "DD-PBE0": 3.5, "HISS": 3.64, "HSE06, relaxed": 2.79}, "of_which_the_images'_correction_in_r²SCAN_eV": 0.41}, {"charge": "+1", "starting_structures": "11", "atoms_with_at_least_0.1_of_the_hole's_spin": [{"atom": "O", "its_metals_(and_how_many_O_each_has)": "Zn at 2.00 Å (4 O), In at 2.10 Å (6 O), Ga at 2.18 Å (5 O)", "Bader_charge_e": -0.91, "spin": 0.59}, {"atom": "O", "its_metals_(and_how_many_O_each_has)": "Ga at 1.89 Å (4 O), In at 2.11 Å (5 O), In at 2.20 Å (5 O)", "Bader_charge_e": -1.17, "spin": 0.19, "from_the_first_Å": 2.39}], "from_the_chosen_site_Å": 0.23, "film's_change": {"furthest_move": "O by 0.47 Å"}, "atoms_within_3.5_Å_xyz": "O 0.00 0.00 0.00; Zn -0.64 0.43 -1.84; In 1.37 1.59 0.11; Ga -0.80 -0.16 2.02; O 1.65 -1.56 -0.73; Ga 0.86 -2.34 0.80; O -0.31 1.60 2.07; O 0.73 -1.21 2.28; O -2.44 -0.72 1.25; O 0.73 1.70 -2.20; O -2.54 0.51 -1.75; O -0.78 -3.03 0.43; O 0.10 3.24 -0.07; O -0.50 -1.14 -3.03; O 2.47 1.40 1.94", "formation_energy_eV": {"r²SCAN": 1.39, "HSE06": 1.8, "DD-PBE0": 2.18, "HISS": 2.26, "HSE06, relaxed": 1.81}, "of_which_the_images'_correction_in_r²SCAN_eV": 0.1, "the_hole_as_it_relaxed_in_HSE06_directly,_with_that_method's_lengths_and_spins": {"atoms_with_at_least_0.1_of_the_hole's_spin": [{"atom": "O", "its_metals_(and_how_many_O_each_has)": "Zn at 2.02 Å (4 O), In at 2.09 Å (6 O)", "spin": 0.71}, {"atom": "O", "its_metals_(and_how_many_O_each_has)": "Ga at 1.88 Å (4 O), In at 2.10 Å (5 O), In at 2.18 Å (5 O)", "spin": 0.17, "from_the_first_Å": 2.3}], "from_the_chosen_site_Å": 0.37, "from_the_other_charges'_forms_Å": {"+2": 1.1}, "film's_change": {"furthest_move": "O by 0.56 Å", "move_over_0.5_Å": "1 O", "bonds_made": "1 In–O"}, "formation_energy_eV": {"HSE06, relaxed": 1.81}}}], "between_the_charges'_forms_in_r²SCAN_Å": {"+2 and +1": 1.2}, "levels_from_the_conduction_edge_eV": {"(+2/0)": {"r²SCAN": -1.19, "HSE06": -1.37, "DD-PBE0": -1.75, "HISS": -1.82, "HSE06, relaxed": -1.4}, "(+2/+1)": {"r²SCAN": -0.98, "HSE06": -0.95, "DD-PBE0": -1.32, "HISS": -1.38, "HSE06, relaxed": -0.99}, "(+1/0)": {"r²SCAN": -1.39, "HSE06": -1.8, "DD-PBE0": -2.18, "HISS": -2.26, "HSE06, relaxed": -1.81}}, "those_levels_over_the_valence_edge_eV": {"(+2/0)": {"r²SCAN": 0.2, "HSE06": 1.08, "DD-PBE0": 1.56, "HISS": 1.55, "HSE06, relaxed": 1.12}, "(+2/+1)": {"r²SCAN": 0.4, "HSE06": 1.51, "DD-PBE0": 1.99, "HISS": 1.99, "HSE06, relaxed": 1.53}, "(+1/0)": {"r²SCAN": 0.0, "HSE06": 0.66, "DD-PBE0": 1.13, "HISS": 1.11, "HSE06, relaxed": 0.71}}, "correlation_energy_U,_the_second_electron's_level_less_the_first's_eV": {"r²SCAN": -0.4, "HSE06": -0.85, "DD-PBE0": -0.86, "HISS": -0.88, "HSE06, relaxed": -0.82}, "note_on_the_runs": "A run of rough relaxations has up to four, with the time of all and the steps of the longest.", "run_times": ["rough r²SCAN relaxations of a search, in our DFT code, 26 runs (171 atoms): 143 to 3,833 s each on 4 vCPUs (AMD EPYC, Intel Xeon).", "relaxations with a learned potential, and not DFT (171 atoms): 7 s on one shared H100.", "r²SCAN relaxation and single point, in our DFT code, 2 runs (171 atoms): 453 to 485 s each on 8 vCPUs (Intel Xeon).", "single points in HSE06, DD-PBE0, HISS, with the search for lower states, in our DFT code, 2 runs (171 atoms): 42 to 101 s each on one H100.", "HSE06 relaxation and single point, in our DFT code, 3 runs (171 atoms): 24 to 53 s each on one H100.", "r²SCAN force constants by finite differences, in our DFT code, 2 runs (171 atoms): 303 to 369 s each on 8 vCPUs (AMD EPYC).", "r²SCAN relaxation and single point, in our DFT code (171 atoms): 13 s on one H200.", "rough r²SCAN relaxations of a search, in our DFT code (171 atoms): 64 s on 8 vCPUs (AMD EPYC).", "single points in HSE06, DD-PBE0, HISS, with the search for lower states, in our DFT code (171 atoms): 39 s on one H200.", "HSE06 relaxation and single point, in our DFT code (171 atoms): 28 s on one H200.", "single points in r²SCAN, HSE06, DD-PBE0, HISS, with the search for lower states, in our DFT code (171 atoms): 138 s on one H200.", "single points in HSE06, with the search for lower states, in our DFT code (171 atoms): 36 s on one H200."]}